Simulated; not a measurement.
{"formula": "Cu3Si", "space_group": "Pmmn", "property": "Raman spectrum", "method": {"name": "harmonic modes at Γ, from force constants by perturbation theory in r²SCAN", "program": "The DFT code, with our own scripts for the modes and their symmetries", "known_error": "In our tests on 8 metals, half of 23 measured Raman lines were met within 2.1%, but three were 13 to 15% off."}, "notes": ["Only a few kinds of bond are examined in naming a mode's motion, so it may also stretch others.", "The lines' areas aren't calculated.", "The k-points can move a metal's low modes far: in our tests a denser mesh raised one by half in one metal, and made a large imaginary one real in another."], "caution": "Some of these results are doubtful; see the notes after them.", "values": {"lines_allowed_by_symmetry": 12, "strongest_line_cm-1": null, "strongest_line_percent_of_area": null, "strongest_line_efficiency_1e-9_per_cm_per_sr": null, "total_efficiency_1e-9_per_cm_per_sr": null, "lines": [{"frequency_cm-1": 114, "symmetry": "B3g", "kinetic_energy_and_motion": "Cu 100%"}, {"frequency_cm-1": 129, "symmetry": "B2g", "kinetic_energy_and_motion": "Cu 100%"}, {"frequency_cm-1": 133, "symmetry": "Ag", "kinetic_energy_and_motion": "Cu 100%"}, {"frequency_cm-1": 139, "symmetry": "B3g", "kinetic_energy_and_motion": "Cu 97%"}, {"frequency_cm-1": 178, "symmetry": "B3g", "kinetic_energy_and_motion": "Cu 95%"}, {"frequency_cm-1": 182, "symmetry": "Ag", "kinetic_energy_and_motion": "Cu 77%, Si 23%"}, {"frequency_cm-1": 197, "symmetry": "B2g", "kinetic_energy_and_motion": "Cu 68%, Si 32%"}, {"frequency_cm-1": 205, "symmetry": "B1g", "kinetic_energy_and_motion": "Cu 100%"}, {"frequency_cm-1": 211, "symmetry": "Ag", "kinetic_energy_and_motion": "Cu 81%, Si 19%"}, {"frequency_cm-1": 271, "symmetry": "Ag", "kinetic_energy_and_motion": "Si 58%, Cu 42%; stretches Cu–Si"}, {"frequency_cm-1": 295, "symmetry": "B3g", "kinetic_energy_and_motion": "Si 92%; stretches Cu–Si"}, {"frequency_cm-1": 318, "symmetry": "B2g", "kinetic_energy_and_motion": "Si 68%, Cu 32%; stretches Cu–Si"}], "optical_modes_by_where_symmetry_allows_them": {"Raman": "4Ag + B1g + 3B2g + 4B3g", "infrared": "3B1u + 3B2u + 2B3u", "neither Raman nor infrared": "Au"}}, "structure": {"origin_choice": 2, "cell": {"a": 4.083, "b": 5.134, "c": 4.44}, "sites": [["Cu", "2a", 0.25, 0.25, 0.1528], ["Cu", "4e", 0.25, 0.0008, 0.666], ["Si", "2b", 0.25, 0.75, 0.1816]], "relaxed_in": "r²SCAN", "starting_structure": "a calculated one from the Alexandria database"}, "ground_state": {"method": "r²SCAN", "program": "dft", "energy_above_hull_meV_per_atom": 12, "magnetic_order": "none"}, "notes_on_the_results": {"notes": ["In r²SCAN the crystal has no gap, so any laser would be in resonance.", "A separate calculation of its harmonic spectrum, by frozen waves, found no imaginary mode at its own wavevectors."]}, "run_times": {"this_property": ["r²SCAN DFPT Γ-point phonons with their ground state (8 atoms, 896 k-points): 11 min on 16 vCPUs (AMD EPYC)."]}}